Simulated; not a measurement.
{"formula": "BiNi2Te3", "space_group": "R-3m", "property": "optical response and colour of a metal", "method": {"name": "r²SCAN+rVV10", "program": "dft", "known_error": "In our tests on 21 metals, its reflectance near 633 nm missed the measured one by 4 percentage points in the median, but by 19 to 28 in copper, TiN and AuAl₂, and in an earlier test by 38 in VN."}, "notes": ["The spectrum is that of independent particles, without local fields or spin–orbit coupling. The free electrons' damping isn't calculated, but taken as 0.1 eV. The transitions between bands are smeared by 0.1 eV, and their lifetimes, which would smooth peaks and dips, are left out.", "A reflectance is a flat surface's at normal incidence, and the colour is that of its mirror reflection in daylight. They and ε are means over polarisations. The film is free-standing and has that mean ε, and the sunlight is AM1.5G. The sphere is far smaller than the wavelength, and a value for a range is a mean over photon energy.", "Local fields would change ε most for light polarised perpendicular to its layers.", "The lowest plasmon is taken as the first energy at which ε₁ rises through zero with an ε₂ under 2, or under 5 if that zero is sharp. The strongest peak of energy loss can lie far higher. Over 8 eV ε₁ often grazes zero, so the plasmon can be many eV wide, and another zero could have counted. Its energy hasn't been tested against measurement."], "structure": {"cell": {"a": 7.496, "c": 17.69}, "sites": [["Bi", "6c", 0, 0, 0.2439], ["Ni", "3a", 0, 0, 0], ["Ni", "9e", 0.5, 0, 0], ["Te", "18h", 0.1651, 0.8349, 0.5916]], "relaxed_in": "r²SCAN+rVV10", "starting_structure": "a calculated one from the Alexandria database"}, "values": {"unscreened_plasma_energy_of_free_electrons_eV": 4.34, "least_unscreened_plasma_energy_over_polarisations_eV": 3.22, "polarisation_of_plasmon_and_onset": "across c", "lowest_plasmon_eV": 17.54, "interband_onset_eV": null, "reflectance_percent": {"450 nm": 53, "550 nm": 56, "633 nm": 57, "650 nm": 58}, "permittivity_at_633_nm": {"ε1": -5.5, "ε2": 17}, "interband_ε2": {"0.5 eV": 62, "0.75 eV": 36, "1 eV": 33, "1.25 eV": 34, "1.5 eV": 21, "2 eV": 16, "3 eV": 9.0, "5 eV": 7.7}, "plasmonic_quality_−ε1/ε2_at_633_nm": 0.32, "colour_CIELAB": {"L*": 79, "a*": -1, "b*": 3, "C*": 3}, "sunlight_absorbed_by_an_opaque_piece_percent": 39, "daylight_through_a_10_nm_film_percent": 28, "width_of_hyperbolic_range_eV": 0.0, "absorption_of_a_small_sphere_in_water_um2_per_um3": {"400 to 700 nm": 20, "700 to 1350 nm": 5.6}, "mean_interband_ε2_from_800_to_2500_nm": 35}, "ground_state": {"method": "r²SCAN+rVV10", "program": "dft", "energy_above_hull_meV_per_atom": 49, "magnetic_order": "none"}, "notes_on_the_results": {"notes": ["The free electrons' plasma energy is 4.34 eV (4.8 across c and 3.2 along c). The plasmon is given for light polarised across c, where the crystal conducts best. That polarisation's ε₁ first rises through zero at 4.36 eV, but with an ε₂ of 5.4 that is too damped to count as a plasmon. The lowest zero that is sharp, or has little loss, is the plasmon at 17.54 eV.", "For light polarised across c, the ε₂ of the transitions between bands is already over 1 at 0.3 eV, the lowest energy that is looked at, so no onset is given. A clear window, in which it stays under 1 just above the plasmon, is looked for only where the plasmon lies under 5 eV.", "At 633 nm, by axis, ε is −8.3 + 19i across c and 0.19 + 13i along c. Depending on the polarisation, it reflects 63% across c and 46% along c, a contrast of 17 points.", "The absorption of a small sphere of it in water has no strong, clear peak between 0.5 and 5 eV, but rises to 56 μm² per μm³ by 5 eV. The sphere's plasmon needs ε₁ near −3.5 and a small ε₂.", "From 2.91 eV to 4.25 eV, ε₁ is negative for one polarisation and positive for another, and that is the widest of several such stretches. But to count as hyperbolic it has to be larger in size than ε₂ in both, and no such range is 0.05 eV wide. Within that stretch it comes nearest at 3.52 eV, where ε is −3.2 + 8.9i across c and 3.2 + 9.2i along c.", "The remaining notes are on the crystal's structure and ground state.", "The crystal lies 49 meV per atom above another structure of this formula, one built by analogy with a form of Ni₂Te₃Se, in space group C2/m."]}, "run_times": {"this_property": ["r²SCAN+rVV10 single point with independent-particle optics (12 atoms, 6×6×6 k-mesh, 201 bands, k·p interpolation between the k-points): 3.4 min on 4 vCPUs (Intel Xeon)."]}}